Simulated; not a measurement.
{"case": "As in place of Si at the interface of MoSi₂(110) on Si(001)", "method": "The results below are calculated by density functional theory, and not measured. Each follows the name of its functional. The learned potential PET-MAD relaxed 278 starting structures. From its lowest, undistorted sites and displacements of the best, r²SCAN in our DFT code (PAW, 500 eV, Gaussian smearing of 0.1 eV) relaxed 29 to 0.02 eV/Å on a shifted 3×2 k-mesh, and gave the listed sites' values on 6×4. The slab has a dipole correction. Its two ends are held, at the distance that PET-MAD's relaxation or else the clean cell gave, unless r²SCAN's stress across it was over 0.3 GPa and so reset that. HSE06, also in our DFT code, ran on the whole cell at r²SCAN's structures. Its value is its difference from r²SCAN on 3×2, added to r²SCAN's. Taking that on 2×1 instead moves the energies and shifts that are given by up to 0.08 eV. For 1 of HSE06's sites our DFT code warned that a state with a gap or unpaired electrons might lie lower, which wasn't pursued. Band edges are the bulk crystal's in the same functional, placed in the cell by the potential at its atoms. For the lower density, only each region's lowest site, and any undistorted rival of a distorted one, were relaxed again by r²SCAN in a wider cell, with spin where they had it and values on 2×3. The meshes leave a change of under about 0.03 eV between the densities unresolved. A site has spin only where a moment is given. Nothing has spin–orbit coupling.", "check_against_measurements": "This method failed its check against measurements: r²SCAN missed 14 segregation and partition energies at silicides and germanides by 0.46 eV (root mean square), against 0.28 eV for guessing zero, though nearly all of those rest on one study each and about half weren't at equilibrium. Its shifts at the lowest site missed 22 measured changes in the effective barrier, mostly at unknown densities of dopant, by 0.26 eV, against 0.29 eV for guessing no change, and had the right sign for only 11 of the 15 that were 0.1 eV or more. No measurement tested the segregation energy from the semiconductor's interior, which site is lowest, the barriers themselves, or any value in HSE06 or at the lower density.", "numerical_checks": "In 24 cases at contacts, r²SCAN single points in VASP came within 0.08 eV of our DFT code's for one segregation energy each and any shift, and a finer k-mesh moved those by up to 0.04 eV. A longer search found no lower site for that energy but for a form of Se in Si that only a dense sheet can take. A slab thinner by a fifth moved four dopants' energies at one contact by up to 0.07 eV from the semiconductor's interior and 0.13 eV from the metal's.", "limits": "This is one ordered interface at 0 K, with one dopant atom in each cell. It has no steps, dislocations, vacancies, clusters or second phases, which can dominate a real sample, and nothing tests whether so much of the dopant would dissolve.", "interface": "Calculated figures here are r²SCAN's, unless another method is named. MoSi₂ (C11b, space group I4/mmm, with a = 3.20 and c = 7.82 Å before straining) is laid with its (110) face on Si(001), and its [1 −1 1] direction along the semiconductor's [1 1 0]. The semiconductor has r²SCAN's own lattice, and the contact is strained to fit it, by +2.3% along that direction and −1.8% across it. This orientation was picked because it fits a small cell, and needn't be the one in which a real film grows. The Si ends in a plane of 6 Si, with 2 bonds between those atoms. The next plane has 2 Si, and the one over it 10 Si and 5 Mo. At the interface, 2 Si lie off the contact's own sites, and are counted with it. The bonds from the semiconductor to the contact, up to 1.2 times the sum of the covalent radii, are 8 Si–Si of 2.41 to 2.62 Å and 6 Si–Mo of 2.50 to 2.71 Å. The slab has 29 Å of the semiconductor under 15 Å of the contact. The contact's far face is held on the strained crystal's sites, and is bare. Hydrogen closes every bond of the semiconductor's far face. The learned potential PET-MAD searched over where each crystal ends and how the two lie, with single atoms of Mo and Si added or removed, and r²SCAN relaxed 10 of its lowest structures. The lowest of those was taken. Short anneals with that potential then found no lower arrangement of the same atoms, and in r²SCAN another is only 0.15 eV higher. The search may have missed a lower structure, and kept only abrupt ones, so any mixing or further reaction of the two crystals is left out. The structure wasn't compared with a measured one.", "definitions": "The segregation energy is that of the cell with As on the lowest site found at the interface, less that with it on the lowest found in one side's interior, both in place of Si. It is negative where the dopant prefers the interface, which reaches from about 3.7 Å under the boundary to 3.2 Å over it. The boundary is the height at which Si, below, meets MoSi₂. The energies in sites count from that lowest site at the interface. Every cell is neutral and has one dopant, so in an interior too the dopants form a sheet. Its carriers can pass to the other side, 1 to 2 nm away, so that reference isn't a bulk crystal's at a set Fermi level. The shift is the doped cell's barrier for electrons less the clean cell's, from the electrostatic potential at the deep atoms of each side, so that it includes any band bending in the first 1 to 2 nm. The barrier for holes changes by as much the other way. A barrier lies between the Fermi level and a band edge of bulk Si, and is negative where the Fermi level is in that band. As was also tried in place of Mo or as an interstitial, with DFT only where the potential put that near the lowest. Sites that replace different atoms are compared at the chemical potentials that the crystals Si and MoSi₂ set.", "warnings": ["Some of these results are doubtful; see the notes after them."], "dopant_density_in_1e14_per_cm2": 1.12, "segregation_energy_eV": {"from the interior of Si": {"r2SCAN": -0.92, "HSE06": -1.01}, "from the interior of MoSi₂": {"r2SCAN": -1.47, "HSE06": -1.48}}, "electron_barrier_shift_eV": {"r2SCAN": -0.05, "HSE06": -0.02}, "lowest_site_at_the_interface": {"relaxed_in": "r2SCAN", "place": "the third atomic layer of Si", "sort": "in place of Si", "height_over_the_boundary_A": -3.1, "neighbours": "4 Si at 2.38 to 2.55 Å", "replaces_atom": 124}, "partition_energy_eV": {"inside MoSi₂ less inside Si": {"r2SCAN": 0.55, "HSE06": 0.47}}, "barriers_eV": {"r2SCAN": {"clean": {"for electrons": 0.61, "for holes": 0.17}, "doped": {"for electrons": 0.56, "for holes": 0.22}}, "HSE06": {"clean": {"for electrons": 0.82, "for holes": 0.33}, "doped": {"for electrons": 0.8, "for holes": 0.35}}}, "at_a_lower_density_in_r2SCAN": {"dopant_density_in_1e14_per_cm2": 0.56, "segregation_energy_eV": {"from the interior of Si": -0.81, "from the interior of MoSi₂": -1.48}, "electron_barrier_shift_eV": -0.03, "neighbours_at_the_interface": "4 Si at 2.37 to 2.54 Å"}, "sites": [{"relaxed_in": "r2SCAN", "place": "the interior of Si", "sort": "in place of Si", "height_over_the_boundary_A": -13.9, "neighbours": "4 Si at 2.42 to 2.43 Å", "replaces_atom": 96, "counts_as_the_interface": false, "energy_eV": {"r2SCAN": 0.92, "HSE06": 1.01}, "raises_the_upper_ends_levels_against_the_lowers_by_eV": {"r2SCAN": 0.7}}, {"relaxed_in": "r2SCAN", "place": "the seventh atomic layer of Si", "sort": "in place of Si", "height_over_the_boundary_A": -8.4, "neighbours": "4 Si at 2.42 to 2.44 Å", "replaces_atom": 84, "counts_as_the_interface": false, "energy_eV": {"r2SCAN": 0.76}, "raises_the_upper_ends_levels_against_the_lowers_by_eV": {"r2SCAN": 0.66}}, {"relaxed_in": "r2SCAN", "place": "the third atomic layer of Si", "sort": "in place of Si", "height_over_the_boundary_A": -3.1, "neighbours": "4 Si at 2.38 to 2.55 Å", "replaces_atom": 124, "counts_as_the_interface": true, "energy_eV": {"r2SCAN": 0.0, "HSE06": 0.0}, "electron_barrier_shift_eV": {"r2SCAN": -0.05, "HSE06": -0.02}}, {"relaxed_in": "r2SCAN", "place": "the second atomic layer of Si", "sort": "in place of Si", "height_over_the_boundary_A": -1.6, "neighbours": "4 Si at 2.39 to 2.52 Å", "replaces_atom": 119, "counts_as_the_interface": true, "energy_eV": {"r2SCAN": 0.19}, "electron_barrier_shift_eV": {"r2SCAN": -0.21}}, {"relaxed_in": "r2SCAN", "place": "the first atomic layer of Si", "sort": "in place of Si", "height_over_the_boundary_A": -0.4, "neighbours": "3 Si at 2.36 to 2.54 Å and 1 Mo at 2.66 Å", "replaces_atom": 120, "counts_as_the_interface": true, "energy_eV": {"r2SCAN": 0.2}, "electron_barrier_shift_eV": {"r2SCAN": -0.01}}, {"relaxed_in": "r2SCAN", "place": "the first atomic layer of MoSi₂", "sort": "in place of Si", "height_over_the_boundary_A": 0.3, "neighbours": "4 Si at 2.29 to 2.76 Å and 2 Mo at 2.78 to 2.89 Å", "replaces_atom": 190, "moved_off_that_site_A": 0.5, "counts_as_the_interface": true, "energy_eV": {"r2SCAN": 0.21}, "electron_barrier_shift_eV": {"r2SCAN": 0.11}}, {"relaxed_in": "r2SCAN", "place": "the interior of MoSi₂", "sort": "in place of Si", "height_over_the_boundary_A": 8.8, "neighbours": "5 Mo at 2.56 to 2.67 Å and 1 Si at 2.62 Å", "replaces_atom": 192, "counts_as_the_interface": false, "energy_eV": {"r2SCAN": 1.47, "HSE06": 1.48}}], "change_in_an_electrons_potential_energy": {"about": "In r²SCAN, with the dopant on that lowest site: the median over the other atoms in slices of 4 Å, against the deep atoms of Si.", "height_over_the_boundary_A": [-29, -26, -22, -18, -14, -10, -6, -2, 2, 5, 10, 14], "eV": [0.0, 0.0, 0.0, 0.0, 0.0, 0.0, 0.0, 0.04, 0.06, 0.06, 0.05, 0.05]}, "structures": {"about": "Cartesian positions in Å, both relaxed in r²SCAN. The doped one has the lowest site at the interface, and began from PET-MAD's relaxed structure. Atoms count from 1.", "cell": [[-7.6993, 0.0, 0.0], [-3.8496, -11.5489, 0.0], [0.0, 0.0, 58.7172]], "boundary_z": 36.64, "held_atoms": [1, 2, 9, 10, 17, 18, 25, 26, 33, 34, 41, 42, 49, 50, 51, 52, 53, 54, 55, 56, 57, 58, 59, 60, 198, 199, 200, 201, 202, 203, 210, 211, 212, 213, 214, 215, 222, 223, 224, 225, 226, 227, 234, 235, 236, 237, 238, 239, 246, 247, 248, 249, 250, 251], "clean": ["Si -3.856 -9.312 7.873", "Si -5.780 -1.961 9.158", "Si -5.780 -0.032 10.518", "Si -3.855 -3.843 11.878", "Si -3.855 -1.918 13.239", "Si -1.930 -5.771 14.599", "Si -1.930 -3.846 15.961", "Si -7.704 -7.695 17.320", "Si -3.856 -5.462 7.873", "Si -9.630 -9.660 9.159", "Si -9.630 -7.731 10.518", "Si -7.705 -11.543 11.878", "Si -7.705 -9.618 13.238", "Si -1.930 -1.921 14.600", "Si -5.779 -11.545 15.961", "Si -7.704 -3.846 17.322", "Si -7.705 -9.312 7.873", "Si -1.931 -1.961 9.158", "Si -1.931 -0.032 10.518", "Si -7.705 -3.843 11.878", "Si -7.705 -1.918 13.239", "Si -5.780 -5.771 14.599", "Si -5.780 -3.846 15.961", "Si -3.855 -7.696 17.321", "Si -7.705 -5.462 7.873", "Si -5.781 -9.660 9.159", "Si -5.780 -7.731 10.518", "Si -3.855 -11.543 11.878", "Si -3.855 -9.618 13.238", "Si -5.780 -1.921 14.600", "Si -9.629 -11.545 15.961", "Si -3.855 -3.846 17.322", "Si -7.705 -1.613 7.873", "Si -5.780 -5.810 9.159", "Si -5.780 -3.881 10.518", "Si -3.855 -7.693 11.878", "Si -3.855 -5.768 13.238", "Si -9.629 -9.621 14.599", "Si -9.630 -7.696 15.960", "Si -7.704 -11.544 17.322", "Si -3.856 -1.613 7.873", "Si -9.630 -5.810 9.159", "Si -1.930 -3.881 10.518", "Si -7.705 -7.693 11.878", "Si -7.705 -5.768 13.238", "Si -5.780 -9.621 14.599", "Si -5.780 -7.696 15.959", "Si -3.854 -11.544 17.322", "H -3.856 -7.839 7.670", "H -3.856 -9.879 6.500", "H -3.855 -6.029 6.500", "H -3.856 -3.989 7.670", "H -7.705 -7.839 7.670", "H -7.705 -9.879 6.500", "H -7.705 -3.989 7.671", "H -7.705 -6.029 6.500", "H -7.705 -0.140 7.669", "H -7.705 -2.180 6.500", "H -3.856 -0.140 7.670", "H -3.856 -2.179 6.500", "Si -7.704 -5.772 18.683", "Si -5.779 -9.619 20.045", "Si -5.778 -7.695 21.409", "Si -3.854 -11.541 22.764", "Si -3.854 -9.621 24.134", "Si -5.785 -1.925 25.479", "Si -5.780 -0.010 26.845", "Si -3.849 -3.821 28.200", "Si -7.704 -1.921 18.682", "Si -5.779 -5.772 20.044", "Si -5.779 -3.847 21.402", "Si -3.854 -7.694 22.774", "Si -3.852 -5.767 24.134", "Si -9.625 -9.623 25.494", "Si -9.617 -7.693 26.849", "Si -3.863 -0.011 28.216", "Si -3.855 -5.772 18.683", "Si -9.629 -9.618 20.045", "Si -9.629 -7.695 21.410", "Si -7.705 -11.545 22.766", "Si -7.702 -9.623 24.131", "Si -1.932 -1.921 25.478", "Si -1.936 -0.008 26.852", "Si -7.713 -3.837 28.231", "Si -3.854 -1.920 18.682", "Si -1.930 -5.773 20.044", "Si -1.930 -3.847 21.402", "Si -7.702 -7.695 22.771", "Si -7.700 -5.766 24.128", "Si -5.780 -9.624 25.497", "Si -5.778 -7.690 26.848", "Si -0.005 -0.020 28.202", "Si -7.704 -9.618 18.683", "Si -1.929 -1.920 20.044", "Si -5.780 -11.544 21.404", "Si -7.704 -3.845 22.762", "Si -7.707 -1.919 24.118", "Si -5.779 -5.762 25.495", "Si -5.787 -3.834 26.859", "Si -3.848 -7.688 28.197", "Si -3.854 -9.619 18.683", "Si -5.779 -1.920 20.044", "Si -9.629 -11.543 21.404", "Si -3.854 -3.849 22.763", "Si -3.858 -1.925 24.121", "Si -1.922 -5.766 25.491", "Si -1.924 -3.835 26.847", "Si -7.695 -7.692 28.221", "Si -3.836 -1.923 29.603", "Si -1.973 -5.756 30.933", "Si -1.922 -3.853 32.334", "Si -7.795 -7.653 33.459", "Si -7.775 -5.882 34.981", "Si -6.288 -8.710 36.560", "Si -7.705 -9.632 29.564", "Si -1.915 -1.905 30.991", "Si -5.693 -11.505 32.349", "Si -7.692 -3.898 33.704", "Si -7.542 -2.010 35.078", "Si -5.976 -6.318 36.410", "Si -7.694 -1.919 29.611", "Si -5.763 -5.743 30.910", "Si -5.752 -3.871 32.350", "Si -4.010 -7.735 33.654", "Si -3.949 -5.806 35.091", "Si -9.625 -8.876 36.279", "Si -3.852 -9.633 29.526", "Si -5.756 -1.939 30.973", "Si -9.564 -11.528 32.285", "Si -3.821 -3.825 33.734", "Si -3.722 -1.792 35.027", "Si -9.705 -6.485 36.242", "Si -3.859 -5.746 29.537", "Si -9.650 -9.627 30.901", "Si -9.777 -7.708 32.252", "Si -7.647 -11.451 33.667", "Si -7.757 -9.443 34.928", "Si -1.781 -1.751 36.389", "Si -7.719 -5.766 29.590", "Si -5.757 -9.648 30.892", "Si -5.836 -7.704 32.189", "Si -7.574 -0.044 33.706", "Si -3.810 -9.670 35.106", "Si -5.587 -1.819 36.459", "Si -7.582 -3.050 38.649", "Mo -10.034 -7.574 38.612", "Si -8.727 -5.231 38.451", "Si -1.766 -1.847 40.937", "Mo -4.283 -6.435 40.936", "Si -3.026 -4.115 40.914", "Si -3.675 -0.670 43.191", "Mo -6.232 -5.285 43.190", "Si -4.949 -2.950 43.187", "Si -3.536 -5.362 38.739", "Mo -6.191 -9.890 38.767", "Si -4.864 -7.569 38.569", "Si -5.599 -4.145 40.949", "Mo -8.162 -8.740 40.895", "Si -6.857 -6.423 40.871", "Si -7.522 -2.990 43.167", "Mo -10.075 -7.588 43.182", "Si -8.795 -5.267 43.167", "Si -3.630 -9.902 38.716", "Mo -2.417 -2.957 38.682", "Si -1.130 -0.745 38.779", "Si -5.584 -8.735 40.898", "Mo -4.311 -1.810 40.958", "Si -6.887 -11.038 40.931", "Si -7.519 -7.608 43.149", "Mo -6.235 -0.658 43.192", "Si -8.792 -9.876 43.158", "Si -7.470 -7.570 38.577", "Mo -6.272 -0.667 38.702", "Si -8.763 -9.938 38.477", "Si -9.408 -6.447 40.850", "Mo -4.311 -11.044 40.942", "Si -3.007 -8.715 40.914", "Si -3.665 -5.300 43.170", "Mo -6.231 -9.895 43.188", "Si -4.942 -7.570 43.176", "Si -3.705 -0.643 38.687", "Mo -6.192 -5.267 38.728", "Si -5.084 -2.856 38.810", "Si -9.449 -11.054 40.876", "Mo -8.165 -4.115 40.942", "Si -6.892 -1.793 40.904", "Si -3.665 -9.913 43.171", "Mo -2.387 -2.968 43.197", "Si -1.095 -0.643 43.184", "Si -4.937 -10.931 36.826", "Si -4.473 -4.067 36.985", "Si -9.444 -11.068 45.432", "Mo -8.157 -4.126 45.445", "Si -6.870 -1.796 45.433", "Si -3.668 -9.914 47.696", "Mo -2.382 -2.969 47.702", "Si -1.094 -0.642 47.696", "Si -5.594 -8.762 49.956", "Mo -4.307 -1.814 49.956", "Si -6.870 -11.035 49.956", "Si -7.518 -7.607 52.217", "Mo -6.231 -0.659 52.217", "Si -8.794 -9.880 52.217", "Si -1.745 -1.833 45.438", "Mo -4.306 -6.435 45.447", "Si -3.021 -4.109 45.437", "Si -3.670 -0.676 47.697", "Mo -6.232 -5.280 47.701", "Si -4.945 -2.953 47.697", "Si -9.443 -11.072 49.956", "Mo -8.156 -4.124 49.956", "Si -6.870 -1.796 49.956", "Si -3.668 -9.917 52.217", "Mo -2.382 -2.969 52.217", "Si -1.095 -0.641 52.217", "Si -9.442 -6.452 45.432", "Mo -4.308 -11.051 45.446", "Si -3.017 -8.724 45.429", "Si -3.669 -5.297 47.697", "Mo -6.232 -9.898 47.702", "Si -4.944 -7.572 47.696", "Si -5.594 -4.143 49.956", "Mo -8.156 -8.744 49.956", "Si -6.870 -6.415 49.956", "Si -7.518 -2.988 52.217", "Mo -10.081 -7.589 52.217", "Si -8.794 -5.261 52.217", "Si -5.596 -4.145 45.436", "Mo -8.155 -8.744 45.442", "Si -6.871 -6.419 45.432", "Si -7.519 -2.987 47.696", "Mo -10.081 -7.589 47.701", "Si -8.794 -5.263 47.695", "Si -1.744 -1.833 49.956", "Mo -4.307 -6.434 49.956", "Si -3.020 -4.106 49.956", "Si -3.668 -0.678 52.217", "Mo -6.231 -5.279 52.217", "Si -4.944 -2.951 52.217", "Si -5.593 -8.759 45.435", "Mo -4.308 -1.815 45.451", "Si -6.869 -11.033 45.438", "Si -7.519 -7.606 47.695", "Mo -6.232 -0.659 47.701", "Si -8.794 -9.881 47.695", "Si -9.443 -6.452 49.956", "Mo -4.307 -11.053 49.956", "Si -3.020 -8.725 49.956", "Si -3.668 -5.297 52.217", "Mo -6.231 -9.899 52.217", "Si -4.944 -7.570 52.217"], "doped": ["Si -3.856 -9.312 7.813", "Si -5.780 -1.961 9.098", "Si -5.779 -0.030 10.458", "Si -3.854 -3.836 11.819", "Si -3.853 -1.909 13.181", "Si -1.927 -5.757 14.542", "Si -1.926 -3.831 15.904", "Si -7.700 -7.675 17.264", "Si -3.856 -5.462 7.813", "Si -9.630 -9.660 9.098", "Si -9.628 -7.729 10.458", "Si -7.703 -11.535 11.819", "Si -7.702 -9.609 13.180", "Si -1.927 -1.907 14.543", "Si -5.776 -11.529 15.905", "Si -7.700 -3.827 17.267", "Si -7.705 -9.312 7.812", "Si -1.931 -1.961 9.098", "Si -1.929 -0.030 10.458", "Si -7.703 -3.836 11.819", "Si -7.702 -1.909 13.181", "Si -5.777 -5.757 14.542", "Si -5.776 -3.831 15.905", "Si -3.851 -7.675 17.265", "Si -7.705 -5.462 7.813", "Si -5.781 -9.660 9.098", "Si -5.779 -7.729 10.458", "Si -3.854 -11.535 11.819", "Si -3.853 -9.609 13.180", "Si -5.777 -1.907 14.543", "Si -9.625 -11.529 15.904", "Si -3.851 -3.826 17.267", "Si -7.705 -1.613 7.812", "Si -5.780 -5.810 9.098", "Si -5.779 -3.879 10.459", "Si -3.854 -7.686 11.819", "Si -3.853 -5.759 13.180", "Si -9.627 -9.607 14.542", "Si -9.626 -7.680 15.903", "Si -7.700 -11.524 17.267", "Si -3.856 -1.613 7.812", "Si -9.630 -5.810 9.098", "Si -1.929 -3.879 10.459", "Si -7.703 -7.685 11.819", "Si -7.702 -5.759 13.180", "Si -5.777 -9.607 14.542", "Si -5.776 -7.680 15.903", "Si -3.851 -11.524 17.267", "H -3.856 -7.839 7.610", "H -3.856 -9.879 6.440", "H -3.855 -6.029 6.440", "H -3.856 -3.989 7.610", "H -7.705 -7.839 7.609", "H -7.705 -9.879 6.440", "H -7.705 -3.989 7.610", "H -7.705 -6.029 6.440", "H -7.705 -0.140 7.609", "H -7.705 -2.180 6.439", "H -3.856 -0.140 7.610", "H -3.856 -2.179 6.439", "Si -7.699 -5.751 18.628", "Si -5.774 -9.591 19.990", "Si -5.772 -7.667 21.358", "Si -3.848 -11.508 22.710", "Si -3.846 -9.588 24.084", "Si -5.774 -1.882 25.422", "Si -5.769 0.028 26.798", "Si -3.844 -3.766 28.156", "Si -7.699 -1.899 18.628", "Si -5.774 -5.747 19.990", "Si -5.773 -3.819 21.349", "Si -3.848 -7.662 22.724", "Si -3.846 -5.733 24.084", "Si -9.617 -9.587 25.445", "Si -9.609 -7.654 26.799", "Si -3.851 0.025 28.170", "Si -3.850 -5.750 18.628", "Si -9.624 -9.590 19.990", "Si -9.623 -7.667 21.359", "Si -7.698 -11.510 22.710", "Si -7.694 -9.590 24.080", "Si -1.925 -1.879 25.422", "Si -1.926 0.028 26.803", "Si -7.701 -3.773 28.167", "Si -3.849 -1.899 18.627", "Si -1.924 -5.747 19.991", "Si -1.923 -3.820 21.349", "Si -7.696 -7.662 22.722", "Si -7.694 -5.731 24.080", "Si -5.772 -9.587 25.448", "Si -5.769 -7.653 26.800", "Si 0.005 0.019 28.156", "Si -7.699 -9.596 18.628", "Si -1.924 -1.894 19.990", "Si -5.773 -11.515 21.349", "Si -7.698 -3.813 22.710", "Si -7.699 -1.884 24.064", "Si -5.771 -5.723 25.447", "Si -5.775 -3.786 26.802", "Si -3.837 -7.648 28.150", "Si -3.850 -9.596 18.628", "Si -5.774 -1.894 19.990", "Si -9.623 -11.514 21.349", "Si -3.847 -3.817 22.711", "Si -3.849 -1.887 24.064", "Si -1.917 -5.724 25.445", "Si -1.920 -3.786 26.797", "Si -7.688 -7.650 28.172", "Si -3.837 -1.874 29.578", "Si -1.938 -5.671 30.854", "Si -1.897 -3.805 32.307", "Si -7.756 -7.634 33.448", "Si -7.732 -5.860 34.959", "Si -5.948 -8.848 36.340", "Si -7.695 -9.594 29.515", "Si -1.909 -1.858 30.959", "Si -5.715 -11.461 32.323", "Si -7.659 -3.867 33.675", "Si -7.530 -1.979 35.057", "Si -5.906 -6.354 36.343", "Si -7.688 -1.872 29.576", "Si -5.754 -5.672 30.842", "Si -5.730 -3.824 32.314", "As -3.929 -7.631 33.510", "Si -3.921 -5.692 35.114", "Si -9.671 -8.828 36.247", "Si -3.842 -9.594 29.480", "Si -5.760 -1.878 30.956", "Si -9.597 -11.474 32.300", "Si -3.799 -3.763 33.706", "Si -3.683 -1.746 35.023", "Si -9.672 -6.433 36.231", "Si -3.842 -5.699 29.481", "Si -9.639 -9.607 30.855", "Si -9.672 -7.636 32.120", "Si -7.660 -11.401 33.661", "Si -7.747 -9.410 34.951", "Si -1.754 -1.862 36.423", "Si -7.698 -5.700 29.510", "Si -5.748 -9.615 30.847", "Si -5.836 -7.641 32.088", "Si -7.630 0.038 33.722", "Si -3.936 -9.586 35.142", "Si -5.567 -1.796 36.445", "Si -7.582 -3.069 38.645", "Mo -10.019 -7.593 38.594", "Si -8.723 -5.242 38.395", "Si -1.772 -1.867 40.951", "Mo -4.279 -6.445 40.934", "Si -3.025 -4.129 40.916", "Si -3.675 -0.679 43.182", "Mo -6.230 -5.296 43.189", "Si -4.949 -2.958 43.183", "Si -3.536 -5.377 38.741", "Mo -6.170 -9.888 38.717", "Si -4.879 -7.582 38.524", "Si -5.597 -4.157 40.932", "Mo -8.159 -8.751 40.902", "Si -6.850 -6.421 40.881", "Si -7.521 -2.999 43.162", "Mo -10.075 -7.598 43.183", "Si -8.794 -5.275 43.168", "Si -3.598 -9.889 38.740", "Mo -2.409 -2.978 38.698", "Si -1.163 -0.786 38.816", "Si -5.580 -8.752 40.870", "Mo -4.314 -1.819 40.953", "Si -6.882 -11.045 40.909", "Si -7.517 -7.616 43.147", "Mo -6.235 -0.666 43.190", "Si -8.791 -9.887 43.164", "Si -7.449 -7.609 38.689", "Mo -6.278 -0.668 38.698", "Si -8.724 -9.928 38.464", "Si -9.408 -6.454 40.845", "Mo -4.312 -11.052 40.942", "Si -3.004 -8.719 40.923", "Si -3.665 -5.310 43.165", "Mo -6.231 -9.903 43.183", "Si -4.941 -7.581 43.173", "Si -3.711 -0.651 38.669", "Mo -6.187 -5.291 38.713", "Si -5.096 -2.863 38.793", "Si -9.444 -11.063 40.869", "Mo -8.160 -4.128 40.943", "Si -6.893 -1.803 40.899", "Si -3.666 -9.920 43.170", "Mo -2.389 -2.979 43.202", "Si -1.096 -0.648 43.182", "Si -4.609 -11.161 36.913", "Si -4.433 -4.038 36.977", "Si -9.445 -11.075 45.431", "Mo -8.157 -4.131 45.445", "Si -6.871 -1.802 45.430", "Si -3.669 -9.917 47.694", "Mo -2.382 -2.972 47.703", "Si -1.095 -0.645 47.695", "Si -5.594 -8.762 49.956", "Mo -4.307 -1.814 49.956", "Si -6.870 -11.035 49.956", "Si -7.518 -7.607 52.217", "Mo -6.231 -0.659 52.217", "Si -8.794 -9.880 52.217", "Si -1.746 -1.838 45.437", "Mo -4.306 -6.441 45.447", "Si -3.021 -4.115 45.437", "Si -3.670 -0.678 47.696", "Mo -6.232 -5.283 47.702", "Si -4.946 -2.956 47.696", "Si -9.443 -11.072 49.956", "Mo -8.156 -4.124 49.956", "Si -6.870 -1.796 49.956", "Si -3.668 -9.917 52.217", "Mo -2.382 -2.969 52.217", "Si -1.095 -0.641 52.217", "Si -9.442 -6.458 45.432", "Mo -4.308 -11.057 45.446", "Si -3.018 -8.730 45.427", "Si -3.669 -5.300 47.696", "Mo -6.232 -9.901 47.702", "Si -4.944 -7.575 47.694", "Si -5.594 -4.143 49.956", "Mo -8.156 -8.744 49.956", "Si -6.870 -6.415 49.956", "Si -7.518 -2.988 52.217", "Mo -10.081 -7.589 52.217", "Si -8.794 -5.260 52.217", "Si -5.596 -4.150 45.435", "Mo -8.156 -8.750 45.443", "Si -6.870 -6.425 45.429", "Si -7.519 -2.989 47.694", "Mo -10.081 -7.592 47.702", "Si -8.794 -5.266 47.694", "Si -1.744 -1.833 49.956", "Mo -4.307 -6.434 49.956", "Si -3.020 -4.106 49.956", "Si -3.668 -0.678 52.217", "Mo -6.231 -5.279 52.217", "Si -4.944 -2.951 52.217", "Si -5.594 -8.766 45.432", "Mo -4.309 -1.820 45.451", "Si -6.869 -11.038 45.432", "Si -7.519 -7.609 47.694", "Mo -6.232 -0.662 47.702", "Si -8.794 -9.884 47.693", "Si -9.443 -6.452 49.956", "Mo -4.307 -11.053 49.956", "Si -3.020 -8.725 49.956", "Si -3.668 -5.297 52.217", "Mo -6.231 -9.898 52.217", "Si -4.944 -7.570 52.217"]}, "notes_on_the_results": {"warnings": ["In r²SCAN a site about halfway to the interior of Si differs from the like site there by −0.16 eV, so that reference depends on its depth or its neighbours."]}, "run_times": ["r²SCAN relaxation in our DFT code, 33 runs (251 to 252 atoms): 382 to 1,138 s each on 16 vCPUs (AMD EPYC).", "search of the dopant's sites with the learned potential PET-MAD (251 atoms): 1,580 s on 16 vCPUs (AMD EPYC).", "r²SCAN single point in our DFT code, 12 runs (2 to 251 atoms): 3 to 466 s each on 16 vCPUs (AMD EPYC).", "r²SCAN single point in our DFT code, 12 runs (251 to 502 atoms): 242 to 2,142 s each on 32 vCPUs (AMD EPYC, Intel Xeon).", "HSE06 single point in our DFT code, 8 runs (251 atoms): 153 to 555 s each on 32 vCPUs (AMD EPYC).", "r²SCAN relaxation in our DFT code, 4 runs (502 atoms): 795 to 1,540 s each on 32 vCPUs (AMD EPYC).", "r²SCAN band edges of a bulk crystal in our DFT code, 2 runs (2 atoms): 5 s each on 16 vCPUs (AMD EPYC).", "HSE06 band edges of a bulk crystal in our DFT code (2 atoms): 7 s on 16 vCPUs (AMD EPYC)."]}